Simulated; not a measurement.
{"formula": "NaLi2Cl3", "space_group": "I4/mmm", "property": "electric field gradients and quadrupole couplings", "method": {"name": "r²SCAN", "program": "dft", "known_error": "In our tests on 74 crystals, 83 quadrupole couplings of various elements lay typically 10% from the measured ones, and within 25% four times in five, though small ones can be far off."}, "notes": ["The gradients are for atoms at rest. Vzz is the tensor's principal value of largest size. A coupling is the size of eQVzz/h, for the isotope's tabulated quadrupole moment Q (Stone, IAEA, INDC(NDS)-0833, 2021). A site's number counts its element's sites in the structure's order.", "The remaining notes are on the crystal's structure and ground state.", "The gap of a halide in r²SCAN is typically 25 to 35% too narrow, by our tests."], "structure": {"cell": {"a": 3.774, "c": 15.794}, "sites": [["Na", "2a", 0, 0, 0], ["Li", "4e", 0, 0, 0.3293], ["Cl", "2b", 0, 0, 0.5], ["Cl", "4e", 0, 0, 0.1725]], "relaxed_in": "r²SCAN", "starting_structure": "a calculated one from the Alexandria database"}, "values": {"sites": {"Na": {"Vzz_1e21_V_per_m2": 0.28, "asymmetry": 0.0, "isotope": "23Na", "quadrupole_coupling_size_MHz": 0.713, "highest_NQR_line_MHz": 0.357}, "Li": {"Vzz_1e21_V_per_m2": -0.03, "asymmetry": 0.0, "isotope": "7Li", "quadrupole_coupling_size_MHz": 0.029, "highest_NQR_line_MHz": 0.014}, "Cl1": {"Vzz_1e21_V_per_m2": 2.44, "asymmetry": 0.0, "Vzz_axis": "along c (towards a neighbouring Li)", "isotope": "35Cl", "quadrupole_coupling_size_MHz": 4.82, "highest_NQR_line_MHz": 2.41}, "Cl2": {"Vzz_1e21_V_per_m2": -0.94, "asymmetry": 0.0, "Vzz_axis": "along c (along its bonds to Li and Na)", "isotope": "35Cl", "quadrupole_coupling_size_MHz": 1.85, "highest_NQR_line_MHz": 0.927}}}, "ground_state": {"method": "r²SCAN", "program": "dft", "energy_above_hull_meV_per_atom": 26, "magnetic_order": "none"}, "notes_on_the_results": {"notes": ["By Löwdin's projections, Cl1's p orbital along the axis of Vzz holds 1.92 electrons, and the two across it 1.93 each on average; Cl2's p orbital along the axis of Vzz holds 1.93 electrons, and the two across it 1.92 each on average. These counts move charge from anions to cations, so they compare only between sites with like neighbours, and to about 0.03 electron. In our tests an imbalance of under 0.2 electron followed the gradient poorly."]}, "run_times": {"this_property": ["r²SCAN single point with electric field gradients (6 atoms, 400 k-points): 5 s on 4 vCPUs (Intel Xeon).", "r²SCAN single point (6 atoms, 400 k-points): 8 s on 4 vCPUs (Intel Xeon).", "Together these used 52 vCPU-seconds."]}}